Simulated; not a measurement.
{"formula": "WB2", "space_group": "P6_3/mmc", "property": "relaxed structure and ground state", "method": {"name": "LDA", "program": "dft", "in_general": "The crystal is relaxed with density functional theory in a plane-wave PAW code, using LDA, the local density approximation, with spin. DFT starts from a learned potential's guess (PET-MAD or PET-OMat) where that lies near the starting structure, and from the starting structure too where the guess goes far. A few collinear magnetic orders are tried wherever a moment survives, and the relaxation keeps the starting symmetry unless such an order lowers it. All this is at 0 K, for perfectly ordered crystals, without zero-point energy, spin–orbit coupling, a Hubbard U or long-range dispersion forces.", "caveats": ["Its PAW files were made for PBE, and in tests two programs' LDA formation energies typically differed by 0.01 eV per atom, and by 0.02 in oxides.", "This compound was long called W₂B₅, but is now known to be W₂B₄."]}, "structure": {"cell": {"a": 2.981, "c": 13.868}, "sites": [["W", "4f", "1/3", "2/3", 0.6355], ["B", "2b", 0, 0, 0.25], ["B", "2c", "1/3", "2/3", 0.25], ["B", "4f", "1/3", "2/3", 0.0232]], "relaxed_in": "LDA", "starting_structure": "a calculated one from the Materials Project", "before_relaxation": {"space_group": "P6_3/mmc", "cell": {"a": 3.015, "c": 13.957}, "sites": [["W", "4f", "1/3", "2/3", 0.6356], ["B", "2b", 0, 0, 0.25], ["B", "2c", "1/3", "2/3", 0.25], ["B", "4f", "1/3", "2/3", 0.0233]]}}, "values": {"volume_Å3_per_atom": 8.89, "density_g_per_cm3": 12.79, "formation_energy_eV_per_atom": -0.383, "band_gap_eV": 0.0, "magnetic_order": "none"}, "measured": ["Measured at an unlisted temperature: a = 2.983 Å and c = 13.879 Å (Arkiv foer Kemi 30, 115, 1969; COD 1510852). The relaxed volume is 0.2% smaller. In the measured cell, the relaxed fractional coordinates put every atom within 0.03 Å of its measured place."], "notes_on_the_results": {"notes": ["Relaxed WB₂: space group P6_3/mmc, 12 atoms in the primitive cell, 8.89 Å³ per atom, 12.79 g/cm³", "Neighbours: W has 10 B (1 at 2.20, 3 at 2.32 and 6 at 2.34 Å) and 7 W (6 at 2.98 and 1 at 3.18 Å). B1 has 3 B at 1.72 Å and 6 W at 2.34 Å. B2 has 3 B at 1.72 Å and 6 W at 2.34 Å. B3 has 3 B at 1.84 Å and 4 W (1 at 2.20 and 3 at 2.32 Å).", "Formation energy: −0.383 eV per atom, from bcc W (space group Im-3m) and α-rhombohedral B (space group R-3m).", "Magnetism: no moments. No lower state came from starting with parallel spins.", "Band gap (LDA): none, so it is a metal. The density of states at the Fermi level, averaged over about 0.1 eV, is 0.26 per eV per atom."]}, "run_times": {"this_calculation": ["The learned potential PET-MAD, first guess at the structure, which DFT may not use (12 atoms): 14 s on 4 vCPUs (Intel Xeon).", "LDA single point, 5 runs (12 atoms): from 3 s (128 k-points, spin-polarised) to 6 s (1,156 k-points) on 4 vCPUs (AMD EPYC), summing to 20 s.", "LDA relaxation (12 atoms, 507 k-points, 7 steps): 6 s on 4 vCPUs (AMD EPYC).", "LDA relaxation (12 atoms, 1,156 k-points, 5 steps): 12 s on 16 vCPUs (Intel Xeon).", "LDA single point with band energies (12 atoms, 507 k-points, bands at 174 k-points): 7 s on 4 vCPUs (AMD EPYC).", "Together these used 6.3 vCPU-minutes."]}}